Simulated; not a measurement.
{"formula": "Al2O3", "space_group": "C2/m", "property": "point defect", "of": {"defect": "C on O's site", "site": ["O", "4i", 0.4952, 0, 0.7573]}, "method": {"name": "r²SCAN supercell at one k-point, searched from several starting structures in PBEsol, relaxed in VASP, given its energies by single points in our DFT code, corrected for its size, and set against HSE06's band edges, with VASP's changes of energy in a larger supercell of 190 atoms", "program": "VASP 6.6.1 for the supercells' structures, with our DFT code for their energies, our DFT code for the band edges and the permittivity, and pydefect 0.10.1 for the correction", "known_error": "Twenty-four acceptors' levels were 0.26 eV from measured ones on average, and mostly too deep; formation energies were 0.5 eV off for Schottky and Frenkel pairs, nearly all in halides, and a like calculation of neutral oxygen vacancies was 0.8 eV off; those tests had no larger supercell, with which 21 acceptors' error fell from 0.22 to 0.16 eV. All those tests but the oxygen vacancies' had VASP's energies for the supercells, and not our DFT code's. The cells weren't relaxed again in our DFT code, which would usually change the energies only slightly. A capture's relaxation and emission peak are more sensitive to that."}, "notes": ["The remaining notes are on the crystal's structure and ground state.", "A real form can lie above another if it is made at high pressure or temperature. DFT can also misrank two forms, as r²SCAN puts rutile above anatase, and hcp Co above bcc.", "The gap in r²SCAN is typically 20 to 30% too narrow, by our tests."], "caution": "Some of these results are doubtful; see the notes after them.", "structure": {"cell": {"a": 11.809, "b": 2.91, "c": 5.62, "beta": 104.05}, "sites": [["Al", "4i", 0.0904, 0, 0.2957], ["Al", "4i", 0.342, 0, 0.1828], ["O", "4i", 0.1606, 0, 0.6089], ["O", "4i", 0.1735, 0, 0.067], ["O", "4i", 0.4952, 0, 0.7573]], "relaxed_in": "r²SCAN", "starting_structure": "a measured one from the Crystallography Open Database"}, "values": {"host_band_gap_eV": 6.56, "stable_charges": [4, 3, 1, 0, -1, -2], "further_charges_may_be_stable": true, "transition_levels": [{"charges": "+4/+3", "above_valence_band_eV": 1.0, "below_conduction_band_eV": 5.56}, {"charges": "+3/+1", "above_valence_band_eV": 1.71, "below_conduction_band_eV": 4.85}, {"charges": "+1/0", "above_valence_band_eV": 2.28, "below_conduction_band_eV": 4.29}, {"charges": "0/-1", "above_valence_band_eV": 3.87, "below_conduction_band_eV": 2.69}, {"charges": "-1/-2", "above_valence_band_eV": 5.89, "below_conduction_band_eV": 0.67}], "formation_energy_with_fermi_level_at_valence_band_top_eV": {"+4": -2.71, "+3": -1.71, "+2": 0.25, "+1": 1.72, "0": 3.99, "-1": 7.87, "-2": 13.76}, "formation_energy_with_fermi_level_in_mid_gap_eV": 3.99, "growth_for_these_energies": {"favours_the_defect": "most", "chemical_potentials_from_elements_at_0_K_eV": {"C": 0.0, "O": -5.14}, "in_equilibrium_with": ["elemental C", "solid Al₄CO₄ from the Materials Project"]}, "unpaired_electrons": {"+4": 0, "+3": 1, "+1": 1, "0": 0, "-1": 1, "-2": 0}, "capture_of_a_carrier": {"charge_before": -1, "captures": "hole", "zero_phonon_line_eV": 3.87, "relaxation_energy_eV": 1.27, "mean_phonon_energy_meV": 73, "huang_rhys_factor": 17.4, "classical_barrier_to_nonradiative_capture_eV": 1.34, "emission_peak_if_radiative_eV": 2.61, "emission_width_at_300_K_eV": 0.76}}, "ground_state": {"method": "r²SCAN", "program": "our DFT code", "energy_above_hull_meV_per_atom": 21, "magnetic_order": "none"}, "notes_on_the_results": {"notes": ["Charges from +4 to −2 were calculated, in a supercell of 100 atoms whose images lie 10.2 Å apart. There, at one mean-value k-point, away from Γ, VASP relaxed 137 defect structures with PBEsol, and then, with r²SCAN, the best at each charge that the defect held. A relaxation stops, often at its first step in the second functional, once it is predicted to gain under 4 meV more in the first or 8 meV in the second, and that gain is counted. One that runs out of steps may have up to 50 meV left. The size correction (after Kumagai and Oba) uses a static permittivity of 8.0 to 8.5 by axis. Each of three sites of O had its own search through the charges. The numbers here are for the site O3, on which the defect costs least in r²SCAN, to within 0.05 eV, at a charge of 0.", "Aligned by the mean electrostatic potential, HSE06's valence-band top lies 0.91 eV below r²SCAN's, and its conduction-band bottom 0.09 eV above r²SCAN's, whose gap is 5.56 eV with the supercell's settings. Unless it is said below, a deep level stays put while those edges move, so its depth changes by that edge's shift.", "The formation energies and levels are from single points in our DFT code with r²SCAN, at the same k-point, on the structures that VASP relaxed: the perfect cell's and the defect's at charges of +4, +3, +2, +1, 0, −1 and −2. The elements' energies are our DFT code's too, as the chemical potentials are. The structures, the spins, the orbitals that decide which states count, the changes in the larger supercell and the relaxation that follows a capture are VASP's. So are r²SCAN's own gap and band edges above, and the energy by which the perfect crystal traps a carrier, which therefore compares only roughly with the energies here. Any other structure's energy is VASP's, plus the two codes' difference at the nearest of those charges.", "With r²SCAN, VASP also relaxed the states that are stable or nearly so in a larger supercell, of 190 atoms whose images lie 12.9 Å apart, and corrected them likewise. That changed their energies by 0.00 eV at +4, −0.15 eV at +3, −0.08 eV at +2, −0.02 eV at +1, 0.00 eV at 0, −0.04 eV at −1 and −0.03 eV at −2. The results include those changes, while the structures, the relaxation that follows a capture and any other state's energy are the first cell's. Counting from the valence-band top, the first cell alone gave (+4/+3) at 1.16 eV; (+3/+1) at 1.65 eV; (+1/0) at 2.25 eV; (0/−1) at 3.92 eV; (−1/−2) at 5.87 eV. A still larger cell might move (+4/+3) by up to as much again, either way.", "The level (+3/+1) takes more than one electron at once (negative U), and there the charge +2 lies 0.24 eV higher.", "At a charge of −2, it has 3 Al at 1.87 Å, where O had 3 Al at 1.75 to 1.87 Å, and lies 0.6 Å off the site. At a charge of −1, with one unpaired electron and 71% of the atoms' spin on one C, it has 3 Al at 1.83 to 1.88 Å, where O had 3 Al at 1.75 to 1.87 Å. At a charge of 0, it has 1 O at 1.72 Å and 3 Al at 1.90 to 1.96 Å, where O had 3 Al at 1.75 to 1.87 Å, and lies 0.5 Å off the site. At a charge of +1, with one unpaired electron and 63% of the atoms' spin on one C, it has 1 O at 1.52 Å, where O had 3 Al at 1.75 to 1.87 Å (of which 3 Al are now 1.96 to 2.19 Å away), and lies 0.7 Å off the site. At a charge of +3, with one unpaired electron and 74% of the atoms' spin on one C and one O, it has 1 O at 1.21 Å, where O had 3 Al at 1.75 to 1.87 Å (of which 3 Al are now 2.09 to 2.52 Å away), and lies 0.4 Å off the site, and one O atom has moved 1.3 Å towards the defect's site.", "At a charge of −1 the defect can capture a hole from the valence-band top, which frees 3.87 eV. The atoms then move, by 2.9 amu^½ Å in mass-weighted distance, and give 1.27 eV to phonons, so the emission peaks at 2.61 eV. Of that relaxation, 0.44 eV is the correction for the cell's size, mostly for the ions' polarisation beyond it. The motion and its forces are only those within the cell. By the forces that set off that motion, the phonons' mean energy is 73 meV, and so the Huang–Rhys factor is 17. That makes the band 0.72 eV wide at half its height in the cold, and 0.76 eV at 300 K. The two states' parabolas cross 1.3 eV up, which is the classical barrier to capture without light. Any error in HSE06's gap passes into these energies. Stiff modes rule the phonons' mean energy, so the Huang–Rhys factor is a lower bound. The hole is taken from its band's edge, though by this method it first traps itself in this crystal, by 0.68 eV, which would lower the zero-phonon line by as much. In our tests in GaN, this method's emission peaks were 0.15 to 0.9 eV too low.", "The levels on the other sites are only for information, and are from r²SCAN's energies in the first supercell, counted from HSE06's valence-band top. On O1 it costs 0.68 eV more in mid-gap, and has (+4/+2) at 1.82 eV; (+2/+1) at 2.44 eV; (+1/0) at 2.76 eV; (0/−1) at 3.32 eV; (−1/−2) at 4.56 eV. On O2 it costs 0.63 eV more in mid-gap, and has (+4/+2) at 2.12 eV; (+2/0) at 2.17 eV; (0/−1) at 3.66 eV; (−1/−2) at 4.67 eV.", "O₂ is taken as no richer than at 1000 K and 1 bar, and all else is at 0 K. With the Fermi level less than 0.68 eV above the valence-band top its energy is below zero, so it would form until it had pushed the Fermi level back.", "The size correction reaches 3.1 eV in the first supercell, so the energy at a charge of +4 and +3 is less sure. Its structure at a charge of +4 isn't described here, and may differ by bonds that are broken or made. No charge more positive than +4 was calculated, though it may reach one, so a level may be missing, and the formation energy too high. Only the nearest neighbours are listed, so longer bonds may be left out. An element's sites are numbered in the order in which the structure lists them. HSE06 often makes so wide a gap too narrow, by a few tenths of an eV or, in the widest, by over 2 eV, so levels may lie further from one edge or both than is given, and one just inside the true gap may be missed. The edges' error also passes into the formation energies of charged states, and of those with a shallow or localised carrier.", "The remaining notes are on the crystal's structure and ground state.", "The crystal lies 21 meV per atom above another structure of this formula, a measured one (COD 2300448) in space group R-3c."]}, "run_times": {"this_property": ["Our DFT code, r²SCAN single point, 9 runs: from 4 s (10 atoms, 96 k-points) to 87 s (100 atoms, 1 k-point, spin-polarised, charged cell) on 4 vCPUs, summing to 8.5 min.", "Our DFT code, HSE06 single point with band energies (10 atoms, 80 k-points, bands at 3 k-points): 26 s on 16 vCPUs (AMD EPYC).", "Our DFT code, r²SCAN single point with band energies (10 atoms, 200 k-points, bands at 4 k-points): 7 s on 4 vCPUs (AMD EPYC).", "Our DFT code, r²SCAN DFPT Γ-point phonons, permittivity and Born charges with their ground state (10 atoms, 96 k-points, further k-points of its own for the field's response): 26 s on 4 vCPUs (Intel Xeon 6975P-C).", "pydefect, finite-size charge corrections, 131 runs: 2 to 3 s each on 4 vCPUs (AMD EPYC), summing to 4.6 min.", "Its runs, timed or not, include those on the perfect crystal, and any on an element, but not those behind its hull of competing phases."]}}